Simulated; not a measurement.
{"material": "amorphous SiO₂/largely crystalline HfO₂ with an oxide layer of 50% Gd and 50% Y", "family": "dipole layers between amorphous silica and largely crystalline hafnia", "design": {"dopant": "Y", "codopant": "Gd", "share": 50}, "added_cations_1e14_per_cm2": {"Gd": 3.63, "Y": 3.63}, "method": "Learned potentials made this structure. NEP89 quenched the two films, and PET-MAD relaxed them, and then, with every mass set to 25 u, melted the middle of the stack at 5000 K, held it at 3200 K for 4.5 ps, cooled it to 1400 K in 9 ps and then to 100 K, and relaxed it. r²SCAN in VASP at 420 eV (PAW, Γ point, dipole correction) then relaxed it for up to 12 steps, towards 0.12 eV/Å. Atoms tagged 0 stayed where the potentials put them, and those tagged 2 moved as one body. A threshold shift is the vacuum step of a blank, which is the same stack with a layer of HfO₂, less this stack's. The learned potential is poor for open 4f shells, so it melted Y in place of Gd, and only the DFT relaxation tells the two apart. There Gd is trivalent, with its 4f electrons held in the core, so their levels are left out of the gap. Our DFT code has no PAW file of Eu, Gd or Yb with 4f in the core, so VASP calculated these cells. The undoped ones are our DFT code's.", "check_against_measurements": "This method missed its check: for six elements, differences between mean shifts were 0.32 V off, where 0.25 was allowed and predicting no change gives 0.44. That supports a large change's direction, and not its size. The other quantities are unchecked. Measured with Gd alone, in other stacks: about −0.35 V from a cap of unknown dose, though +0.11 V without the gate's silicon overlayer (Caraveo-Frescas et al., Applied Physics Letters, 2012). Measured with Y alone, in other stacks: −0.14 V for 0.1 nm of its oxide, and −0.22 V for 0.7 nm (Zheng et al., IEEE Transactions on Electron Devices, 2022).", "limits": "There is no silicon channel, gate metal or fixed charge, and the layer was put at the interface by hand. The potentials have no explicit long-range electrostatics. PET-MAD's energies favour large dipoles more than r²SCAN's do, so it probably exaggerates differences between layers. The slab's free faces can set its gap. The melt's height is fixed by an assumed volume for each oxide, which the added thickness mostly repeats.", "note": "This is one small glass. Its step scatters from glass to glass by 0.6 to 1.2 V, depending on the layer, so only the mean of many is a prediction. A state's shares are of its weight inside VASP's PAW spheres, and another division would give other shares.", "zero_of_the_shifts": "The blank only adds HfO₂ to HfO₂, which should shift nothing, yet its vacuum step lies 0.26 ± 0.05 V from that of the stack with no layer, for an unknown cause. So the zero of these shifts is unsure by about that much, and those from the blank were mostly more negative than the measured ones.", "threshold_shift_of_all_cells_V": {"mean": -0.5, "standard_error": 0.072, "cells": 128, "mean_from_the_stack_with_no_layer": -0.236}, "r2SCAN": {"vacuum_step_hafnia_less_silica_eV": -1.767, "slab_gap_eV": 4.439, "highest_filled_state_shares": {"O": 0.9, "Si": 0.0, "Hf": 0.08, "Y": 0.0, "Gd": 0.02}, "lowest_empty_state_shares": {"O": 0.15, "Si": 0.0, "Hf": 0.84, "Y": 0.0, "Gd": 0.01}, "threshold_shift_V": -0.009, "largest_force_left_eV_per_angstrom": 0.536, "dopants": {"Gd": {"effective_coordination_number": 6.18, "oxygen_bond_angstrom": 2.321, "share_of_its_oxygens_on_Si": 0.08, "share_of_its_oxygens_on_Hf": 1.0}, "Y": {"effective_coordination_number": 4.14, "oxygen_bond_angstrom": 2.197, "share_of_its_oxygens_on_Si": 0.71, "share_of_its_oxygens_on_Hf": 0.41}}, "Si_O_Si_bridges": 40, "oxygens_on_one_Si": 17, "O_O_bonds": 0}, "structure_from_the_learned_potentials": {"cell_angstrom": [10.5, 10.5, 30.0], "elements": "O O Si O Si Si Si O O O O Si O O O O O O O Si O Si O Si O Si Si O O Si O Si O O O O O Si O O Si O Si Si O O Si O O O O Si Si O O O Si O Si O O O O O O O O Si O Si Si O O O O O Hf O O Hf Hf Hf O O Hf O O O O O Hf O O Hf Hf Hf Hf O O O O O Hf O Hf O O O Hf O O O O O O O Hf Hf Hf Hf Hf O Hf Hf O O O O O O Hf O O Hf O O O Hf O O Hf O O O Y Y Gd O O O O O O O Gd O Y Y Gd Gd O O O O", "tags": "10101110010010010110101010010010010000111011101000000100111001110110001011212111111121122221121212111121122121122222111111212111111121111221111111111111111111111111", "positions_angstrom": [[3.621, 1.44, 10.291], [4.858, 1.587, 7.862], [5.04, 6.937, 9.729], [4.294, 5.002, 6.94], [4.492, 3.694, 13.897], [3.275, 1.557, 11.898], [8.393, 9.911, 16.028], [9.667, 4.363, 6.344], [8.791, 8.791, 8.488], [4.24, 2.624, 12.698], [9.619, 6.216, 8.008], [8.195, 3.984, 6.965], [1.347, 8.256, 12.302], [8.882, 0.385, 5.393], [7.023, 5.058, 6.609], [7.077, 0.216, 11.919], [2.601, 3.229, 6.128], [3.566, 0.038, 12.504], [8.032, 5.219, 10.856], [2.325, 1.642, 6.229], [4.05, 7.662, 12.968], [7.65, 1.052, 6.239], [8.675, 0.264, 14.591], [9.894, 7.629, 8.744], [5.857, 8.133, 10.41], [5.708, 5.776, 7.197], [1.197, 8.036, 6.468], [6.93, 9.295, 15.928], [0.794, 8.129, 8.066], [0.125, 5.529, 6.914], [9.376, 1.223, 12.416], [8.999, 10.402, 8.493], [2.305, 1.253, 7.832], [1.8, 2.084, 12.202], [0.942, 1.291, 5.486], [7.701, 0.554, 7.791], [5.988, 5.991, 8.784], [3.509, 1.893, 8.739], [9.1, 0.394, 10.011], [0.949, 7.783, 17.711], [3.78, 6.069, 12.399], [0.524, 9.231, 5.616], [8.224, 1.044, 11.178], [10.367, 7.804, 11.91], [2.312, 5.458, 12.549], [8.339, 3.732, 8.562], [1.293, 1.306, 14.844], [3.242, 3.494, 8.748], [4.696, 9.592, 7.305], [5.389, 7.23, 6.535], [7.774, 2.646, 6.186], [4.857, 0.524, 6.604], [4.173, 8.086, 7.213], [10.177, 3.756, 10.622], [3.883, 7.493, 8.706], [3.593, 0.827, 5.62], [8.654, 3.863, 10.166], [10.019, 9.681, 19.141], [9.701, 10.413, 13.344], [1.544, 5.079, 7.574], [6.196, 0.616, 5.705], [0.755, 0.011, 13.868], [2.805, 0.963, 15.177], [10.112, 7.626, 10.342], [0.556, 6.672, 5.847], [9.43, 9.021, 12.582], [4.278, 6.072, 10.864], [10.387, 0.167, 5.973], [2.803, 8.039, 6.352], [2.924, 4.26, 7.343], [8.359, 5.729, 12.386], [10.269, 0.291, 7.583], [2.607, 2.703, 21.894], [8.643, 0.871, 21.734], [6.11, 4.441, 22.783], [8.377, 2.895, 15.85], [1.835, 6.187, 23.76], [5.027, 6.206, 21.305], [5.094, 2.684, 21.399], [1.424, 9.646, 20.032], [6.513, 6.358, 18.374], [0.961, 9.386, 16.635], [7.945, 7.915, 18.092], [8.457, 7.998, 21.828], [9.52, 0.939, 23.538], [3.497, 1.292, 19.84], [4.655, 3.006, 17.4], [6.108, 0.94, 22.791], [8.306, 2.688, 23.885], [3.164, 7.939, 23.722], [6.998, 6.193, 22.165], [5.767, 0.96, 18.418], [3.435, 3.959, 15.125], [1.835, 9.684, 23.764], [4.051, 7.932, 21.789], [6.998, 2.69, 22.166], [10.222, 2.924, 16.639], [8.304, 6.183, 23.88], [7.524, 6.31, 20.183], [0.458, 0.924, 16.262], [8.642, 4.385, 13.273], [3.669, 4.002, 19.824], [9.522, 4.439, 23.525], [1.958, 2.838, 17.789], [5.4, 2.698, 19.34], [3.16, 0.937, 23.711], [0.083, 2.681, 22.822], [5.918, 3.165, 14.527], [6.998, 9.691, 22.168], [8.468, 4.386, 21.798], [2.526, 6.096, 21.797], [8.304, 9.685, 23.891], [0.082, 6.186, 22.824], [0.082, 9.685, 22.833], [6.108, 7.941, 22.792], [0.795, 4.434, 24.598], [4.069, 4.485, 21.866], [4.075, 0.901, 21.88], [6.406, 9.589, 17.95], [1.372, 6.271, 19.894], [3.201, 4.38, 17.102], [0.558, 2.719, 14.563], [9.52, 7.939, 23.534], [8.982, 8.024, 19.858], [3.162, 4.441, 23.71], [0.618, 1.112, 20.226], [6.593, 4.268, 18.757], [2.524, 9.814, 21.837], [7.702, 5.685, 16.854], [4.838, 5.769, 17.174], [2.674, 9.062, 13.465], [5.019, 9.676, 21.35], [0.795, 0.939, 24.607], [8.986, 0.87, 19.617], [7.375, 2.369, 20.187], [5.446, 7.972, 18.833], [2.904, 7.994, 19.964], [1.834, 2.686, 23.758], [0.794, 7.933, 24.605], [7.55, 9.748, 20.05], [1.871, 2.712, 19.877], [0.442, 7.954, 20.649], [2.163, 10.017, 18.158], [0.738, 4.349, 20.242], [0.748, 3.956, 12.477], [6.235, 8.642, 12.336], [3.513, 7.797, 17.785], [4.598, 9.548, 17.02], [0.191, 4.78, 16.555], [9.872, 6.243, 19.089], [7.805, 2.587, 10.904], [7.36, 6.899, 12.804], [4.824, 5.152, 13.26], [8.311, 0.228, 17.445], [9.659, 6.644, 16.872], [9.918, 6.373, 12.535], [6.541, 3.946, 16.481], [7.85, 2.497, 13.787], [8.883, 4.348, 19.696], [3.671, 0.927, 17.315], [9.617, 8.809, 15.926], [2.403, 5.827, 18.24], [9.542, 2.574, 18.537], [2.285, 8.62, 15.399]]}, "structure_after_r2SCAN": {"cell_angstrom": [10.5, 10.5, 30.0], "elements": "O O Si O Si Si Si O O O O Si O O O O O O O Si O Si O Si O Si Si O O Si O Si O O O O O Si O O Si O Si Si O O Si O O O O Si Si O O O Si O Si O O O O O O O O Si O Si Si O O O O O Hf O O Hf Hf Hf O O Hf O O O O O Hf O O Hf Hf Hf Hf O O O O O Hf O Hf O O O Hf O O O O O O O Hf Hf Hf Hf Hf O Hf Hf O O O O O O Hf O O Hf O O O Hf O O Hf O O O Y Y Gd O O O O O O O Gd O Y Y Gd Gd O O O O", "tags": "10101110010010010110101010010010010000111011101000000100111001110110001011212111111121122221121212111121122121122222111111212111111121111221111111111111111111111111", "positions_angstrom": [[3.487, 1.396, 10.284], [4.858, 1.587, 7.862], [5.033, 6.93, 9.744], [4.294, 5.002, 6.94], [4.523, 3.514, 13.779], [3.4, 1.32, 11.915], [8.274, 9.606, 15.645], [9.667, 4.363, 6.344], [8.791, 8.791, 8.488], [4.41, 2.439, 12.551], [9.619, 6.216, 8.008], [8.195, 3.984, 6.965], [1.388, 8.061, 12.295], [8.882, 0.385, 5.393], [7.023, 5.058, 6.609], [7.07, 0.195, 11.883], [2.601, 3.229, 6.128], [3.74, -0.234, 12.321], [8.034, 5.195, 10.849], [2.325, 1.642, 6.229], [4.0, 7.512, 13.072], [7.65, 1.052, 6.239], [8.667, 0.075, 14.353], [9.894, 7.629, 8.744], [5.831, 8.104, 10.48], [5.708, 5.776, 7.197], [1.197, 8.036, 6.468], [6.816, 9.005, 15.423], [0.794, 8.129, 8.066], [0.125, 5.529, 6.914], [9.387, 1.175, 12.292], [8.999, 10.402, 8.493], [2.305, 1.253, 7.832], [1.952, 1.817, 12.561], [0.942, 1.291, 5.486], [7.701, 0.554, 7.791], [5.988, 5.991, 8.784], [3.509, 1.893, 8.739], [9.121, 0.407, 9.984], [0.829, 7.424, 17.398], [3.768, 5.975, 12.39], [0.524, 9.231, 5.616], [8.185, 1.032, 11.108], [10.404, 7.664, 11.87], [2.313, 5.307, 12.505], [8.339, 3.732, 8.562], [1.456, 1.197, 14.235], [3.242, 3.494, 8.748], [4.696, 9.592, 7.305], [5.389, 7.23, 6.535], [7.774, 2.646, 6.186], [4.857, 0.524, 6.604], [4.173, 8.086, 7.213], [10.164, 3.68, 10.637], [3.883, 7.493, 8.706], [3.593, 0.827, 5.62], [8.644, 3.842, 10.159], [9.983, 9.372, 18.635], [9.685, 10.284, 13.105], [1.544, 5.079, 7.574], [6.196, 0.616, 5.705], [0.748, -0.187, 13.512], [2.925, 0.578, 14.644], [10.162, 7.473, 10.308], [0.556, 6.672, 5.847], [9.4, 8.903, 12.351], [4.25, 6.044, 10.85], [10.387, 0.167, 5.973], [2.803, 8.039, 6.352], [2.924, 4.26, 7.343], [8.317, 5.688, 12.393], [10.269, 0.291, 7.583], [2.524, 2.377, 21.546], [8.573, 0.534, 21.38], [6.031, 4.114, 22.402], [8.444, 2.558, 15.645], [1.756, 5.86, 23.379], [4.955, 5.882, 20.904], [4.999, 2.357, 21.107], [1.344, 9.322, 19.772], [6.329, 5.992, 18.132], [0.645, 9.204, 16.578], [7.776, 7.524, 17.669], [8.397, 7.7, 21.453], [9.441, 0.611, 23.156], [3.455, 0.958, 19.549], [4.554, 2.621, 17.133], [6.029, 0.613, 22.409], [8.227, 2.361, 23.503], [3.086, 7.612, 23.34], [6.919, 5.866, 21.784], [5.667, 0.565, 17.999], [3.329, 3.619, 14.898], [1.756, 9.357, 23.382], [3.974, 7.598, 21.421], [6.92, 2.362, 21.784], [10.351, 2.585, 16.351], [8.225, 5.856, 23.499], [7.456, 6.068, 19.844], [0.743, 0.715, 15.842], [8.558, 4.348, 13.291], [3.527, 3.621, 19.491], [9.443, 4.112, 23.144], [1.867, 2.519, 17.504], [5.218, 2.226, 19.055], [3.082, 0.609, 23.33], [0.004, 2.353, 22.44], [5.926, 3.027, 14.467], [6.919, 9.363, 21.787], [8.363, 4.059, 21.418], [2.463, 5.775, 21.446], [8.225, 9.357, 23.509], [0.004, 5.859, 22.443], [0.003, 9.357, 22.452], [6.029, 7.613, 22.41], [0.716, 4.106, 24.216], [3.991, 4.16, 21.499], [4.015, 0.562, 21.558], [6.274, 9.223, 17.501], [1.277, 5.991, 19.534], [3.174, 4.065, 16.882], [0.517, 2.564, 14.323], [9.441, 7.612, 23.152], [8.865, 7.7, 19.464], [3.084, 4.113, 23.328], [0.524, 0.748, 19.935], [6.281, 3.955, 18.716], [2.478, 9.482, 21.5], [7.834, 5.041, 17.079], [4.85, 5.342, 16.851], [2.642, 8.987, 13.467], [4.952, 9.344, 20.982], [0.716, 0.612, 24.226], [8.901, 0.538, 19.284], [7.243, 1.9, 19.804], [5.304, 7.668, 18.45], [2.774, 7.664, 19.657], [1.755, 2.358, 23.377], [0.715, 7.606, 24.224], [7.517, 9.386, 19.669], [1.763, 2.388, 19.577], [0.301, 7.68, 20.29], [2.119, 9.666, 17.931], [0.675, 4.041, 19.874], [0.764, 3.861, 12.454], [6.172, 8.625, 12.423], [3.298, 7.572, 17.384], [4.524, 9.213, 16.53], [0.255, 4.462, 16.299], [9.819, 5.964, 18.762], [7.763, 2.577, 10.873], [7.329, 6.858, 12.822], [4.808, 4.993, 13.188], [8.187, -0.128, 17.082], [9.581, 6.27, 16.49], [9.899, 6.278, 12.549], [6.604, 3.391, 16.476], [7.834, 2.395, 13.613], [8.787, 4.078, 19.245], [3.505, 0.588, 16.846], [9.497, 8.51, 15.589], [2.392, 5.532, 17.959], [9.493, 2.19, 18.216], [2.035, 8.501, 15.33]]}, "run_times": ["melt and quench of 2 cells with the learned potential PET-MAD, 64 runs (164 atoms): 1,919 to 4,267 s each on 4 vCPUs (AMD EPYC, Intel Xeon).", "r²SCAN relaxation in VASP, 128 runs (164 atoms): 941 to 3,904 s each on 16 vCPUs (AMD EPYC, Intel Xeon).", "HSE06 single point in VASP, 4 runs (164 atoms): 1,253 to 2,311 s each on 16 vCPUs (AMD EPYC, Intel Xeon)."]}